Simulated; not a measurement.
{"formula": "Mn4Zn5Ga2", "space_group": "P2/m", "property": "electric field gradients and quadrupole couplings", "method": {"name": "r²SCAN", "program": "dft", "known_error": "In our tests on 74 crystals, none a known magnet or with a U, 83 quadrupole couplings lay typically 10% from the measured ones, but small ones can be far off, and in four salts with nearly degenerate d orbitals Fe's Mössbauer splittings were mostly 1.6 to 3 times too large."}, "notes": ["The gradients are for atoms at rest. Vzz is the tensor's principal value of largest size. A coupling is the size of eQVzz/h, for the isotope's tabulated quadrupole moment Q (Stone, IAEA, INDC(NDS)-0833, 2021). A site's number counts its element's sites in the structure's order.", "The gradients are those of the magnetic state, whose order, uneven filling of the orbitals or slight distortion can give a site a gradient or an asymmetry that the structure's symmetry forbids. Where it makes a site's atoms differ, the largest is given. An NQR line leaves out the hyperfine field of that order, which would split it.", "The remaining notes are on the crystal's structure and ground state.", "r²SCAN can give a metal moments that are too large, or that the real one lacks, and can choose the wrong order.", "r²SCAN's large moments on Mn made several metals' volumes over 5% too large in our tests."], "caution": "Some of these results are doubtful; see the notes after them.", "values": {"sites": {"Mn1": {"Vzz_1e21_V_per_m2": -1.95, "asymmetry": 0.52, "isotope": "55Mn", "quadrupole_coupling_size_MHz": 15.6, "highest_NQR_line_MHz": 4.46}, "Mn2": {"Vzz_1e21_V_per_m2": -2.09, "asymmetry": 0.49, "isotope": "55Mn", "quadrupole_coupling_size_MHz": 16.6, "highest_NQR_line_MHz": 4.79}, "Zn1": {"Vzz_1e21_V_per_m2": -6.19, "asymmetry": 0.76, "isotope": "67Zn", "quadrupole_coupling_size_MHz": 18.3, "highest_NQR_line_MHz": 5.03}, "Zn2": {"Vzz_1e21_V_per_m2": -2.33, "asymmetry": 0.96, "isotope": "67Zn", "quadrupole_coupling_size_MHz": 6.86, "highest_NQR_line_MHz": 1.83}, "Zn3": {"Vzz_1e21_V_per_m2": -2.58, "asymmetry": 0.65, "isotope": "67Zn", "quadrupole_coupling_size_MHz": 7.61, "highest_NQR_line_MHz": 2.13}, "Ga": {"Vzz_1e21_V_per_m2": 3.64, "asymmetry": 0.82, "Vzz_axis": "along b (towards a neighbouring Ga)", "isotope": "69Ga", "quadrupole_coupling_size_MHz": 15.0, "highest_NQR_line_MHz": 8.32}}}, "structure": {"cell": {"a": 6.699, "b": 2.786, "c": 8.657, "beta": 95.5}, "sites": [["Mn", "2m", 0.2136, 0, 0.559], ["Mn", "2m", 0.3331, 0, 0.1071], ["Zn", "1b", 0, 0.5, 0], ["Zn", "2n", 0.0545, 0.5, 0.2972], ["Zn", "2n", 0.3102, 0.5, 0.8409], ["Ga", "2n", 0.435, 0.5, 0.3594]], "relaxed_in": "r²SCAN", "starting_structure": "a calculated one from the Alexandria database"}, "ground_state": {"method": "r²SCAN", "program": "dft", "energy_above_hull_meV_per_atom": 64, "magnetic_order": "antiferromagnetic"}, "notes_on_the_results": {"notes": ["By Löwdin's projections, Ga's p orbital along the axis of Vzz holds 0.84 electrons, and the two across it 1.05 each on average. These counts move charge from anions to cations, so they compare only between sites with like neighbours, and to about 0.03 electron. In our tests such counts followed large changes of a gradient, but not always those of about 10%.", "At Mn1, Mn2, Zn1, Zn2 and Zn3, a coarser mesh of k-points may change the gradient by up to a quarter, or by 0.04 × 10²¹ V/m² where it is small.", "Where the asymmetry is near 1, Vzz's sign and axis say little."]}, "run_times": {"this_property": ["r²SCAN single point with electric field gradients, 2 runs (22 atoms, spin-polarised): 42 s (288 k-points) and 2.3 min (576 k-points) on 16 vCPUs.", "r²SCAN single point (22 atoms, 300 k-points, spin-polarised): 49 s on 16 vCPUs (AMD EPYC).", "Together these used 61 vCPU-minutes."]}}